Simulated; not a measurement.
{"formula": "HgCd2O2Cl2", "space_group": "C2/m", "property": "relaxed structure and formation energy", "method": {"name": "r²SCAN", "program": "dft", "known_error": "On oxides and halides in our tests, it missed measured formation enthalpies by 0.07 eV per atom and volumes by 1% on average. Its competing phases and elements may have used any of our builds. Put on one zero, their energies agreed within 0.13 meV per atom in nine of ten, but about one magnetic run in fifty ended in another state."}, "notes": ["A learned potential took the relaxation's first steps, and DFT finished it. No distortion of lower symmetry was looked for, except any that an order of spins or orbitals brings, so the crystal may be unstable against one.", "The values with spin–orbit coupling rest on a further run, with no atom moved. All the others leave it out.", "The hull is built from a list of measured and predicted phases of these elements, in the same method. Most of those were relaxed by a learned potential and then loosely by DFT, which in a few left the potential's cell as it was.", "Our list of phases has no other structure of this formula, so none was compared.", "The gap of an oxide of Zn, Cd, In or tetravalent Sn in r²SCAN is often half the real one."], "values": {"formation_energy_eV_per_atom": -1.115, "energy_above_hull_meV_per_atom": 0, "cohesive_energy_eV_per_atom": 2.67, "band_gap_eV": 1.84, "gap_is_direct": false, "least_direct_gap_eV": 1.99, "density_g_per_cm3": 6.34, "volume_Å3_per_atom": 19.76, "magnetic_order": "none", "formation_energy_with_spin_orbit_eV_per_atom": -1.116, "band_gap_with_spin_orbit_eV": 1.86, "least_direct_gap_with_spin_orbit_eV": 1.99, "dimensions_of_bonding": 3, "is_polar": false, "nearest_neighbours_Å": {"Hg–O": 2.01, "Cd–O": 2.26, "Cd–Cl": 2.67}, "neighbours": {"Hg": "2 O at 2.01 Å (180° apart)", "Cd": "3 O (1 at 2.26 and 2 at 2.30 Å) and 3 Cl (2 at 2.67 and 1 at 2.69 Å) [CdO₃Cl₃ octahedron, angles 84 to 105°]", "O": "1 Hg at 2.01 Å and 3 Cd (1 at 2.26 and 2 at 2.30 Å)", "Cl": "3 Cd (2 at 2.67 and 1 at 2.69 Å)"}, "shortest_distances_of_other_pairs_Å": {"Cd–Cd": 3.39, "Hg–Cd": 3.6, "Hg–Hg": 3.66}, "lowest_mixture_of_other_formulas": [{"formula": "HgCdO2", "space_group": "C2/m", "share_of_atoms": 0.571, "formation_energy_eV_per_atom": -0.853, "structure_is_from": "the Materials Project"}, {"formula": "CdCl2", "space_group": "R-3m", "share_of_atoms": 0.429, "formation_energy_eV_per_atom": -1.378, "structure_is_from": "the Materials Project"}], "energy_above_that_mixture_meV_per_atom": -37}, "structure": {"cell": {"a": 12.796, "b": 3.659, "c": 6.335, "beta": 111.12}, "sites": [["Hg", "2a", 0, 0, 0], ["Cd", "4i", 0.2417, 0, 0.7693], ["O", "4i", 0.1625, 0, 0.036], ["Cl", "4i", 0.3772, 0, 0.5284]], "relaxed_in": "r²SCAN", "before_relaxation": {"source": "a calculated one from the Alexandria database", "space_group": "C2/m", "cell": {"a": 12.965, "b": 3.725, "c": 6.438, "beta": 109.87}, "sites": [["Hg", "2a", 0, 0, 0], ["Cd", "4i", 0.2426, 0, 0.7684], ["O", "4i", 0.1631, 0, 0.0387], ["Cl", "4i", 0.3745, 0, 0.5186]]}}, "notes_on_the_results": {"notes": ["Through its 3 O and 3 Cl, Cd shares edges with 6 Cd. That count leaves out Hg.", "The formation energy is relative to solid Hg, hcp Cd, O₂ molecules and Cl₂ molecules.", "The relaxed crystal is itself among the listed phases, one from Alexandria.", "No moments survive from a start with parallel spins.", "The band gap is indirect, from the zone-boundary point k = (1, 0, −0.5) to Γ. The least direct gap lies at Γ. Here k is in the reciprocal axes of the conventional cell."]}, "run_times": {"relaxation_and_ground_state": ["The learned potential PET-MAD, first guess at the structure, which DFT may not use (7 atoms): 15 s on 4 vCPUs (AMD EPYC).", "r²SCAN single point, 3 runs (7 atoms): from 4 s (48 k-points) to 12 s (80 k-points, spin-polarised) on 4 vCPUs, summing to 23 s.", "r²SCAN relaxation (7 atoms, 80 k-points, 6 steps): 12 s on 4 vCPUs (Intel Xeon).", "r²SCAN single point with band energies, 2 runs (7 atoms, 80 k-points): 5 s (bands at 27 k-points) and 11 s (bands at 141 k-points) on 4 vCPUs.", "r²SCAN+SOC single point with band energies (7 atoms, 48 k-points, bands at 11 k-points): 20 s on 4 vCPUs (Intel Xeon).", "Together these used 5.7 vCPU-minutes."]}}